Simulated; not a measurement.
{"case": "Br as an interstitial at the interface of Si₀.₇₅Ge₀.₂₅ on Si(110)", "method": "The results below are calculated by density functional theory, and not measured. Each follows the name of its functional. The learned potential PET-MAD relaxed 255 starting structures. From its lowest, the roomiest holes and displacements of the best, r²SCAN in our DFT code (PAW, 500 eV, Gaussian smearing of 0.1 eV) relaxed 49 to 0.02 eV/Å on a shifted 3×3 k-mesh, and gave the listed sites' values on 7×7. The cell keeps the clean superlattice's size. HSE06, also in our DFT code, ran on the whole cell at r²SCAN's structures. Its value is its difference from r²SCAN on 2×2, added to r²SCAN's. Taking that on 2×2 with another shift instead moves the energies and shifts that are given by up to 0.02 eV. Band edges are the bulk crystal's in the same functional, placed in the cell by the potential at its atoms. For the lower density, only each region's lowest site, and any undistorted rival of a distorted one, were relaxed again by r²SCAN in a wider cell, with spin where they had it and values on 3×4. The meshes leave a change of under about 0.03 eV between the densities unresolved. A site has spin only where a moment is given. Nothing has spin–orbit coupling.", "check_against_measurements": "Eight partition energies, of B, P and As between Si or Ge and SiGe and of Be and Zn at junctions on GaAs and InP, were compared with values worked out from measured concentrations, after scaling to the measured alloy where that differed. r²SCAN had the preferred side right in all eight and missed them by 0.05 eV (root mean square), and HSE06 by 0.07 eV, against 0.12 eV for guessing no preference. Arsenic was tested only against Ge, and the values on Si are means over two ordered alloys, of which that with 25% Ge gave P no preference. No measurement tested the segregation energies to the interface itself, the shifts, the offsets, any interstitial, any other dopant or host, or any other sort of junction.", "numerical_checks": "In 13 cases at such junctions, r²SCAN single points in VASP came within 0.02 eV of our DFT code's for one segregation energy each and any shift, and a finer k-mesh moved those by up to 0.02 eV. A longer search found no lower site for that energy. In eight more, with Li, Na, Cu, Br, Tl, Pb, Sc and Cd, r²SCAN in VASP came within 0.03 eV.", "limits": "This is one ordered interface at 0 K, with one dopant atom in each cell. It has no steps, dislocations, vacancies, clusters or second phases, which can dominate a real sample, and nothing tests whether so much of the dopant would dissolve.", "interface": "Calculated figures here are r²SCAN's, unless another method is named. The cell is a coherent (110) superlattice of 27 Å of Si and 27 Å of Si₀.₇₅Ge₀.₂₅, in the diamond structure, at r²SCAN's lattice constant of Si (a = 5.444 Å). The Si₀.₇₅Ge₀.₂₅ is compressed by 0.9% in the plane. The Si₀.₇₅Ge₀.₂₅ is an ordered stand-in for the random alloy, in which every atom has one Ge and three Si neighbours. The atoms and the period were relaxed in r²SCAN from the ideal lattice's sites. No intermixed or stepped interface was tried, and there are no dislocations.", "definitions": "The segregation energy is that of the cell with Br on the lowest site found at the interface, less that with it on the lowest found in one side's interior, both as an interstitial. It is negative where the dopant prefers the interface, which reaches from about 3.9 Å under the boundary to 3.9 Å over it. The boundary is the height at which Si, below, meets Si₀.₇₅Ge₀.₂₅. The energies in sites count from that lowest site at the interface. Every cell is neutral and has one dopant, so in an interior too the dopants form a sheet. Its carriers can pass to the other side, 1 to 2 nm away, so that reference isn't a bulk crystal's at a set Fermi level. The shift is the rise that the dopant gives to the bands of Si₀.₇₅Ge₀.₂₅ against those of Si, from the electrostatic potential at each side's deep atoms, followed along its slope to the boundary. Only one of the cell's two interfaces is doped. An offset is the edge of Si₀.₇₅Ge₀.₂₅ less that of Si. Br was also tried in place of Ge or Si, with DFT only where the potential put that near the lowest. Sites that replace different atoms are compared at the chemical potentials that the crystals Si and Si₃Ge set.", "warnings": ["The alloy is one ordered arrangement. In r²SCAN two such alloys on Si departed from a steady trend with Ge by about 0.1 eV in the conduction offset and 0.06 eV in donors' energies, so smaller values needn't have a random alloy's sign.", "Some of these results are doubtful; see the notes after them."], "dopant_density_in_1e14_per_cm2": 1.19, "segregation_energy_eV": {"from the interior of Si": {"r2SCAN": -0.09, "HSE06": -0.09}, "from the interior of Si₀.₇₅Ge₀.₂₅": {"r2SCAN": 0.02, "HSE06": 0.01}}, "band_offset_shift_eV": {"r2SCAN": null, "HSE06": null}, "lowest_site_at_the_interface": {"relaxed_in": "r2SCAN", "place": "the interface", "sort": "as an interstitial", "height_over_the_boundary_A": 1.6, "neighbours": "2 Si at 2.29 to 2.30 Å", "largest_move_of_another_atom_A": 0.9}, "partition_energy_eV": {"inside Si₀.₇₅Ge₀.₂₅ less inside Si": {"r2SCAN": -0.11, "HSE06": -0.11}}, "band_offsets_eV": {"r2SCAN": {"clean": {"valence": 0.18, "conduction": -0.09}}, "HSE06": {"clean": {"valence": 0.2, "conduction": -0.09}}}, "at_a_lower_density_in_r2SCAN": {"dopant_density_in_1e14_per_cm2": 0.6, "segregation_energy_eV": {"from the interior of Si": -0.12, "from the interior of Si₀.₇₅Ge₀.₂₅": 0.0}, "band_offset_shift_eV": null, "neighbours_at_the_interface": "2 Si at 2.29 to 2.30 Å"}, "over_all_sorts_of_site_in_r2SCAN": {"lowest_sort": {"at the interface": "in place of Ge", "inside Si": "in place of Si", "inside Si₀.₇₅Ge₀.₂₅": "in place of Ge"}, "segregation_energy_eV": {"from the interior of Si": -0.14, "from the interior of Si₀.₇₅Ge₀.₂₅": -0.03}, "band_offset_shift_eV": null}, "sites": [{"relaxed_in": "r2SCAN", "place": "the interior of Si", "sort": "as an interstitial", "height_over_the_boundary_A": -15.4, "neighbours": "2 Si at 2.31 Å", "largest_move_of_another_atom_A": 0.9, "counts_as_the_interface": false, "energy_eV": {"r2SCAN": 0.1}}, {"relaxed_in": "r2SCAN", "place": "the interior of Si", "sort": "in place of Si", "height_over_the_boundary_A": -14.8, "neighbours": "4 Si at 2.61 to 3.12 Å", "replaces_atom": 49, "moved_off_that_site_A": 0.4, "moment_muB": {"r2SCAN": 0.9}, "counts_as_the_interface": false, "energy_eV": {"r2SCAN": -0.18}}, {"relaxed_in": "r2SCAN", "place": "the interior of Si", "sort": "in place of Si", "height_over_the_boundary_A": -14.4, "neighbours": "4 Si at 2.61 to 3.11 Å", "replaces_atom": 49, "moved_off_that_site_A": 0.4, "moment_muB": {"r2SCAN": 0.9}, "counts_as_the_interface": false, "energy_eV": {"r2SCAN": -0.17}}, {"relaxed_in": "r2SCAN", "place": "the interior of Si", "sort": "as an interstitial", "height_over_the_boundary_A": -11.5, "neighbours": "2 Si at 2.31 Å", "largest_move_of_another_atom_A": 0.9, "counts_as_the_interface": false, "energy_eV": {"r2SCAN": 0.09, "HSE06": 0.09}}, {"relaxed_in": "r2SCAN", "place": "the interface", "sort": "as an interstitial", "height_over_the_boundary_A": 0.4, "neighbours": "2 Si at 2.29 to 2.31 Å", "largest_move_of_another_atom_A": 0.9, "counts_as_the_interface": true, "energy_eV": {"r2SCAN": 0.02}, "band_offset_shift_eV": {"r2SCAN": null}}, {"relaxed_in": "r2SCAN", "place": "the first atomic layer of Si₀.₇₅Ge₀.₂₅", "sort": "in place of Ge", "height_over_the_boundary_A": 0.6, "neighbours": "3 Si at 2.61 to 2.62 Å and 1 Ge at 3.11 Å", "replaces_atom": 119, "moved_off_that_site_A": 0.4, "moment_muB": {"r2SCAN": 0.9}, "counts_as_the_interface": true, "energy_eV": {"r2SCAN": -0.32, "HSE06": -0.1}, "band_offset_shift_eV": {"r2SCAN": null, "HSE06": null}}, {"relaxed_in": "r2SCAN", "place": "the interface", "sort": "as an interstitial", "height_over_the_boundary_A": 1.5, "neighbours": "2 Si at 2.30 Å", "largest_move_of_another_atom_A": 0.9, "counts_as_the_interface": true, "energy_eV": {"r2SCAN": 0.01}, "band_offset_shift_eV": {"r2SCAN": null}}, {"relaxed_in": "r2SCAN", "place": "the interface", "sort": "as an interstitial", "height_over_the_boundary_A": 1.6, "neighbours": "2 Si at 2.29 to 2.30 Å", "largest_move_of_another_atom_A": 0.9, "counts_as_the_interface": true, "energy_eV": {"r2SCAN": 0.0, "HSE06": 0.0}, "band_offset_shift_eV": {"r2SCAN": null, "HSE06": null}}, {"relaxed_in": "r2SCAN", "place": "the interface", "sort": "as an interstitial", "height_over_the_boundary_A": 1.9, "neighbours": "2 Si at 2.29 to 2.31 Å", "largest_move_of_another_atom_A": 0.9, "counts_as_the_interface": true, "energy_eV": {"r2SCAN": 0.0, "HSE06": 0.01}, "band_offset_shift_eV": {"r2SCAN": null, "HSE06": null}}, {"relaxed_in": "r2SCAN", "place": "the second atomic layer of Si₀.₇₅Ge₀.₂₅", "sort": "in place of Ge", "height_over_the_boundary_A": 3.3, "neighbours": "3 Si at 2.60 to 2.62 Å and 1 Ge at 3.10 Å", "replaces_atom": 125, "moved_off_that_site_A": 0.4, "moment_muB": {"r2SCAN": 0.9}, "counts_as_the_interface": true, "energy_eV": {"r2SCAN": -0.29}, "band_offset_shift_eV": {"r2SCAN": null}}, {"relaxed_in": "r2SCAN", "place": "the interior of Si₀.₇₅Ge₀.₂₅", "sort": "as an interstitial", "height_over_the_boundary_A": 11.3, "neighbours": "2 Si at 2.29 to 2.30 Å", "largest_move_of_another_atom_A": 0.9, "counts_as_the_interface": false, "energy_eV": {"r2SCAN": 0.04}}, {"relaxed_in": "r2SCAN", "place": "the interior of Si₀.₇₅Ge₀.₂₅", "sort": "in place of Ge", "height_over_the_boundary_A": 12.3, "neighbours": "3 Si at 2.60 to 2.62 Å and 1 Ge at 3.08 Å", "replaces_atom": 167, "moved_off_that_site_A": 0.4, "moment_muB": {"r2SCAN": 0.8}, "counts_as_the_interface": false, "energy_eV": {"r2SCAN": -0.29}}, {"relaxed_in": "r2SCAN", "place": "the interior of Si₀.₇₅Ge₀.₂₅", "sort": "in place of Si", "height_over_the_boundary_A": 12.8, "neighbours": "3 Si at 2.53 to 2.77 Å and 1 Ge at 3.05 Å", "replaces_atom": 163, "moved_off_that_site_A": 0.5, "moment_muB": {"r2SCAN": 0.9}, "counts_as_the_interface": false, "energy_eV": {"r2SCAN": -0.21}}, {"relaxed_in": "r2SCAN", "place": "the interior of Si₀.₇₅Ge₀.₂₅", "sort": "as an interstitial", "height_over_the_boundary_A": 13.7, "neighbours": "2 Si at 2.29 Å", "largest_move_of_another_atom_A": 0.9, "counts_as_the_interface": false, "energy_eV": {"r2SCAN": -0.02, "HSE06": -0.01}}], "change_in_an_electrons_potential_energy": {"about": "In r²SCAN, with the dopant on that lowest site: the median over the other atoms in slices of 4 Å, against the deep atoms of Si.", "height_over_the_boundary_A": [-25, -21, -17, -13, -10, -6, -2, 2, 6, 10, 14, 18, 21, 25], "eV": [0.03, 0.03, 0.02, 0.01, -0.02, -0.07, -0.17, -0.36, -0.19, -0.11, -0.04, -0.01, 0.01, 0.03]}, "why_null": ["For r²SCAN's shift, HSE06's shift, the lower density's shift, the shift over all sorts of site and a shift in sites: the doped cell has a partly filled band or bent bands, so that the shift depends on where it's read."], "structures": {"about": "Cartesian positions in Å, both relaxed in r²SCAN. The doped one has the lowest site at the interface, and began from PET-MAD's relaxed structure. Atoms count from 1.", "cell": [[9.4299, 0.0, 0.0], [3.1433, 8.8906, 0.0], [0.0, 0.0, 54.2579]], "boundary_z": 26.69, "clean": ["Si -0.015 0.019 0.723", "Si 6.272 4.464 0.723", "Si 7.082 6.674 0.694", "Si 0.796 2.229 0.694", "Si 7.061 -0.008 0.693", "Si 3.918 4.437 0.693", "Si 3.150 2.212 0.707", "Si 9.436 6.657 0.707", "Si 3.925 7.783 2.631", "Si 7.069 3.338 2.630", "Si 6.284 7.782 2.619", "Si 9.428 3.337 2.619", "Si 6.284 1.113 2.619", "Si 3.141 5.558 2.619", "Si 3.930 1.110 2.634", "Si 10.217 5.555 2.634", "Si 3.139 2.227 4.552", "Si 9.427 6.672 4.551", "Si 7.069 6.668 4.545", "Si 0.782 2.223 4.546", "Si 7.073 0.002 4.546", "Si 3.929 4.448 4.546", "Si 0.000 0.000 4.557", "Si 6.286 4.445 4.557", "Si 3.926 1.113 6.475", "Si 10.213 5.559 6.475", "Si 6.285 7.780 6.472", "Si 9.428 3.336 6.473", "Si 3.928 7.780 6.479", "Si 7.071 3.335 6.480", "Si 6.285 1.113 6.472", "Si 3.141 5.558 6.472", "Si -0.002 0.001 8.402", "Si 6.284 4.447 8.402", "Si 7.071 6.669 8.398", "Si 0.784 2.224 8.399", "Si 7.070 0.001 8.398", "Si 3.926 4.446 8.398", "Si 3.141 2.224 8.400", "Si 9.428 6.669 8.401", "Si 3.927 7.781 10.326", "Si 7.070 3.336 10.326", "Si 6.285 7.781 10.324", "Si 9.428 3.336 10.324", "Si 6.285 1.113 10.324", "Si 3.142 5.558 10.324", "Si 3.928 1.112 10.325", "Si 10.214 5.558 10.325", "Si 3.141 2.223 12.250", "Si 9.428 6.669 12.249", "Si 7.070 6.669 12.249", "Si 0.784 2.224 12.249", "Si 7.070 0.001 12.249", "Si 3.927 4.446 12.249", "Si -0.002 0.001 12.250", "Si 6.284 4.446 12.251", "Si 3.927 1.113 14.175", "Si 10.214 5.558 14.175", "Si 6.285 7.781 14.175", "Si 9.428 3.335 14.175", "Si 3.928 7.780 14.174", "Si 7.071 3.335 14.174", "Si 6.285 1.112 14.175", "Si 3.142 5.558 14.175", "Si -0.001 0.001 16.098", "Si 6.285 4.446 16.099", "Si 7.071 6.669 16.100", "Si 0.784 2.223 16.100", "Si 7.071 0.001 16.101", "Si 3.927 4.447 16.100", "Si 3.142 2.224 16.099", "Si 9.428 6.669 16.100", "Si 3.928 7.780 18.023", "Si 7.071 3.335 18.023", "Si 6.285 7.780 18.025", "Si 9.429 3.335 18.026", "Si 6.285 1.112 18.026", "Si 3.142 5.557 18.027", "Si 3.927 1.113 18.024", "Si 10.214 5.557 18.024", "Si 3.142 2.222 19.949", "Si 9.429 6.668 19.949", "Si 7.071 6.670 19.952", "Si 0.785 2.224 19.952", "Si 7.071 0.000 19.952", "Si 3.929 4.445 19.952", "Si -0.001 0.002 19.945", "Si 6.285 4.447 19.945", "Si 3.930 1.110 21.873", "Si 10.217 5.555 21.873", "Si 6.284 7.779 21.879", "Si 9.427 3.334 21.879", "Si 3.926 7.782 21.868", "Si 7.070 3.336 21.867", "Si 6.287 1.113 21.878", "Si 3.144 5.558 21.877", "Si 0.000 -0.002 23.793", "Si 6.287 4.443 23.793", "Si 7.073 6.667 23.804", "Si 0.787 2.222 23.804", "Si 7.071 0.000 23.804", "Si 3.929 4.446 23.805", "Si 3.141 2.227 23.791", "Si 9.427 6.672 23.791", "Si 3.941 7.763 25.700", "Si 7.084 3.317 25.700", "Si 6.295 7.789 25.729", "Si 9.438 3.343 25.729", "Si 6.274 1.107 25.730", "Si 3.131 5.552 25.730", "Si 3.920 1.123 25.716", "Si 10.207 5.568 25.717", "Si 3.149 2.214 27.658", "Si 9.435 6.659 27.658", "Si 7.085 6.703 27.667", "Si 0.799 2.258 27.667", "Si 7.035 -0.001 27.667", "Si 3.892 4.444 27.667", "Ge -0.014 0.020 27.631", "Ge 6.273 4.465 27.631", "Si 3.937 1.100 29.586", "Si 10.224 5.545 29.586", "Si 6.313 7.774 29.617", "Si 9.456 3.328 29.617", "Ge 3.931 7.776 29.623", "Ge 7.075 3.331 29.623", "Si 6.283 1.084 29.617", "Si 3.139 5.530 29.617", "Si -0.003 0.005 31.581", "Si 6.283 4.451 31.580", "Si 7.046 6.670 31.565", "Si 0.760 2.225 31.566", "Si 7.080 0.026 31.566", "Si 3.936 4.472 31.566", "Ge 3.138 2.232 31.533", "Ge 9.424 6.676 31.532", "Si 3.937 7.769 33.492", "Si 7.080 3.324 33.492", "Si 6.283 7.753 33.515", "Si 9.427 3.308 33.515", "Si 6.313 1.106 33.515", "Si 3.169 5.551 33.515", "Ge 3.934 1.104 33.529", "Ge 10.220 5.550 33.529", "Si 3.139 2.230 35.480", "Si 9.425 6.675 35.481", "Si 7.078 6.693 35.465", "Si 0.792 2.247 35.465", "Si 7.047 0.003 35.465", "Si 3.904 4.448 35.465", "Ge -0.004 0.006 35.440", "Ge 6.283 4.451 35.440", "Si 3.936 1.102 37.393", "Si 10.223 5.547 37.392", "Si 6.312 7.774 37.415", "Si 9.456 3.329 37.414", "Ge 3.933 7.771 37.436", "Ge 7.078 3.326 37.435", "Si 6.283 1.085 37.415", "Si 3.140 5.530 37.415", "Si -0.006 0.008 39.385", "Si 6.281 4.453 39.384", "Si 7.047 6.672 39.365", "Si 0.760 2.227 39.365", "Si 7.077 0.024 39.365", "Si 3.934 4.470 39.365", "Ge 3.139 2.228 39.342", "Ge 9.425 6.673 39.341", "Si 3.935 7.770 41.296", "Si 7.079 3.325 41.295", "Si 6.282 7.753 41.316", "Si 9.426 3.308 41.316", "Si 6.312 1.106 41.315", "Si 3.169 5.552 41.315", "Ge 3.934 1.104 41.338", "Ge 10.220 5.550 41.338", "Si 3.136 2.231 43.287", "Si 9.423 6.676 43.287", "Si 7.076 6.692 43.266", "Si 0.789 2.247 43.266", "Si 7.046 0.004 43.266", "Si 3.903 4.450 43.265", "Ge -0.005 0.005 43.245", "Ge 6.281 4.450 43.244", "Si 3.934 1.103 45.199", "Si 10.221 5.549 45.199", "Si 6.313 7.775 45.215", "Si 9.456 3.330 45.215", "Ge 3.934 7.772 45.240", "Ge 7.077 3.327 45.240", "Si 6.281 1.086 45.216", "Si 3.138 5.531 45.215", "Si -0.008 0.010 47.188", "Si 6.279 4.455 47.188", "Si 7.047 6.672 47.166", "Si 0.760 2.227 47.166", "Si 7.076 0.025 47.165", "Si 3.932 4.470 47.165", "Ge 3.139 2.228 47.151", "Ge 9.426 6.673 47.151", "Si 3.932 7.773 49.100", "Si 7.076 3.328 49.100", "Si 6.279 7.753 49.114", "Si 9.423 3.308 49.114", "Si 6.313 1.108 49.114", "Si 3.170 5.553 49.114", "Ge 3.935 1.102 49.148", "Ge 10.222 5.549 49.149", "Si 3.134 2.234 51.095", "Si 9.420 6.680 51.095", "Si 7.074 6.695 51.063", "Si 0.788 2.250 51.063", "Si 7.045 0.005 51.064", "Si 3.902 4.451 51.064", "Ge -0.003 0.003 51.057", "Ge 6.283 4.449 51.057", "Si 3.921 1.121 53.023", "Si 10.208 5.566 53.023", "Si 6.323 7.781 53.014", "Si 9.467 3.336 53.014", "Ge 3.941 7.761 53.052", "Ge 7.085 3.316 53.051", "Si 6.271 1.078 53.013", "Si 3.128 5.523 53.013"], "doped": ["Si -0.007 0.017 0.669", "Si 6.280 4.462 0.669", "Si 7.091 6.671 0.643", "Si 0.804 2.226 0.643", "Si 7.071 -0.011 0.643", "Si 3.927 4.434 0.643", "Si 3.156 2.212 0.654", "Si 9.443 6.657 0.654", "Si 3.929 7.786 2.572", "Si 7.072 3.341 2.572", "Si 6.286 7.787 2.558", "Si 9.429 3.342 2.557", "Si 6.286 1.119 2.558", "Si 3.142 5.564 2.557", "Si 3.933 1.112 2.574", "Si 10.220 5.558 2.575", "Si 3.136 2.239 4.480", "Si 9.423 6.684 4.482", "Si 7.067 6.678 4.480", "Si 0.780 2.233 4.479", "Si 7.070 0.012 4.480", "Si 3.927 4.458 4.479", "Si -0.004 0.012 4.487", "Si 6.282 4.457 4.487", "Si 3.920 1.130 6.398", "Si 10.206 5.575 6.401", "Si 6.276 7.800 6.395", "Si 9.419 3.355 6.394", "Si 3.921 7.797 6.405", "Si 7.064 3.351 6.405", "Si 6.276 1.131 6.395", "Si 3.132 5.577 6.395", "Si -0.016 0.027 8.317", "Si 6.270 4.472 8.316", "Si 7.059 6.692 8.316", "Si 0.772 2.248 8.315", "Si 7.058 0.024 8.317", "Si 3.914 4.470 8.315", "Si 3.128 2.249 8.311", "Si 9.414 6.695 8.316", "Si 3.910 7.811 10.236", "Si 7.053 3.365 10.235", "Si 6.266 7.812 10.231", "Si 9.408 3.368 10.230", "Si 6.266 1.144 10.231", "Si 3.122 5.591 10.230", "Si 3.910 1.142 10.228", "Si 10.196 5.588 10.236", "Si 3.117 2.263 12.138", "Si 9.404 6.708 12.151", "Si 7.048 6.705 12.153", "Si 0.761 2.261 12.150", "Si 7.049 0.037 12.153", "Si 3.904 4.483 12.150", "Si -0.025 0.040 12.149", "Si 6.260 4.485 12.149", "Si 3.901 1.154 14.051", "Si 10.186 5.601 14.072", "Si 6.256 7.825 14.067", "Si 9.397 3.382 14.064", "Si 3.900 7.824 14.069", "Si 7.042 3.377 14.068", "Si 6.256 1.157 14.068", "Si 3.111 5.605 14.065", "Si -0.035 0.054 15.983", "Si 6.249 4.497 15.982", "Si 7.038 6.716 15.990", "Si 0.751 2.275 15.983", "Si 7.040 0.050 15.991", "Si 3.893 4.497 15.984", "Si 3.106 2.277 15.955", "Si 9.394 6.721 15.989", "Si 3.891 7.838 17.903", "Si 7.031 3.389 17.901", "Si 6.246 7.836 17.905", "Si 9.386 3.397 17.897", "Si 6.248 1.169 17.907", "Si 3.100 5.620 17.900", "Si 3.892 1.164 17.860", "Si 10.174 5.616 17.912", "Si 3.095 2.291 19.749", "Si 9.380 6.737 19.830", "Si 7.024 6.726 19.833", "Si 0.739 2.290 19.816", "Si 7.034 0.063 19.835", "Si 3.881 4.512 19.820", "Si -0.041 0.068 19.818", "Si 6.236 4.508 19.815", "Si 3.892 1.163 21.626", "Si 10.161 5.633 21.754", "Si 6.237 7.841 21.756", "Si 9.368 3.416 21.729", "Si 3.880 7.858 21.745", "Si 7.014 3.404 21.738", "Si 6.244 1.179 21.756", "Si 3.083 5.644 21.733", "Si -0.050 0.094 23.663", "Si 6.204 4.525 23.647", "Si 7.026 6.737 23.698", "Si 0.723 2.311 23.645", "Si 7.017 0.072 23.705", "Si 3.860 4.535 23.649", "Si 3.072 2.321 23.463", "Si 9.380 6.744 23.685", "Si 3.914 7.879 25.568", "Si 6.975 3.389 25.546", "Si 6.269 7.849 25.638", "Si 9.301 3.446 25.539", "Si 6.218 1.167 25.645", "Si 3.099 5.685 25.578", "Si 3.866 1.211 25.321", "Si 10.166 5.640 25.614", "Si 2.828 2.734 26.838", "Si 9.437 6.677 27.604", "Si 7.087 6.714 27.634", "Si 0.613 2.378 27.474", "Si 7.019 0.026 27.623", "Si 3.908 4.645 27.534", "Ge -0.001 0.061 27.567", "Ge 6.281 4.463 27.565", "Si 4.265 0.666 30.340", "Si 10.240 5.549 29.542", "Si 6.375 7.499 29.784", "Si 9.486 3.327 29.556", "Ge 3.992 7.777 29.604", "Ge 7.088 3.299 29.600", "Si 6.487 0.993 29.725", "Si 3.159 5.529 29.578", "Si 0.124 -0.071 31.627", "Si 6.327 4.288 31.639", "Si 7.116 6.456 31.703", "Si 0.785 2.175 31.527", "Si 7.237 -0.072 31.655", "Si 3.991 4.439 31.541", "Ge 3.152 2.223 31.690", "Ge 9.490 6.607 31.546", "Si 4.031 7.693 33.535", "Si 7.137 3.203 33.544", "Si 6.362 7.667 33.575", "Si 9.483 3.237 33.506", "Si 6.380 1.003 33.569", "Si 3.236 5.486 33.516", "Ge 3.994 1.035 33.643", "Ge 10.289 5.475 33.541", "Si 3.189 2.171 35.564", "Si 9.492 6.590 35.504", "Si 7.151 6.616 35.514", "Si 0.846 2.182 35.468", "Si 7.107 -0.088 35.509", "Si 3.963 4.383 35.474", "Ge 0.055 -0.059 35.460", "Ge 6.338 4.381 35.461", "Si 3.991 1.036 37.449", "Si 10.282 5.474 37.411", "Si 6.368 7.710 37.445", "Si 9.508 3.263 37.418", "Ge 3.991 7.710 37.455", "Ge 7.131 3.260 37.455", "Si 6.336 1.019 37.440", "Si 3.196 5.470 37.421", "Si 0.043 -0.049 39.395", "Si 6.329 4.396 39.396", "Si 7.098 6.611 39.385", "Si 0.808 2.167 39.370", "Si 7.129 -0.035 39.382", "Si 3.985 4.414 39.372", "Ge 3.185 2.177 39.374", "Ge 9.475 6.616 39.348", "Si 3.981 7.720 41.301", "Si 7.123 3.273 41.301", "Si 6.326 7.704 41.323", "Si 9.467 3.258 41.311", "Si 6.356 1.056 41.321", "Si 3.213 5.504 41.313", "Ge 3.980 1.052 41.358", "Ge 10.266 5.497 41.341", "Si 3.174 2.190 43.290", "Si 9.462 6.633 43.280", "Si 7.117 6.648 43.266", "Si 0.829 2.204 43.259", "Si 7.087 -0.042 43.265", "Si 3.943 4.405 43.260", "Ge 0.033 -0.035 43.239", "Ge 6.319 4.409 43.240", "Si 3.968 1.066 45.194", "Si 10.255 5.511 45.188", "Si 6.346 7.740 45.204", "Si 9.488 3.295 45.200", "Ge 3.969 7.734 45.230", "Ge 7.112 3.288 45.230", "Si 6.314 1.050 45.203", "Si 3.171 5.496 45.200", "Si 0.021 -0.019 47.166", "Si 6.307 4.426 47.166", "Si 7.076 6.642 47.148", "Si 0.788 2.197 47.146", "Si 7.105 -0.005 47.148", "Si 3.962 4.441 47.146", "Ge 3.165 2.201 47.133", "Ge 9.453 6.646 47.129", "Si 3.956 7.751 49.074", "Si 7.099 3.305 49.074", "Si 6.301 7.731 49.086", "Si 9.444 3.286 49.084", "Si 6.336 1.087 49.086", "Si 3.192 5.533 49.084", "Ge 3.959 1.078 49.124", "Ge 10.246 5.524 49.122", "Si 3.151 2.220 51.058", "Si 9.438 6.665 51.057", "Si 7.094 6.678 51.030", "Si 0.807 2.233 51.028", "Si 7.064 -0.012 51.029", "Si 3.920 4.434 51.029", "Ge 0.013 -0.010 51.020", "Ge 6.300 4.435 51.020", "Si 3.935 1.111 52.981", "Si 10.221 5.557 52.981", "Si 6.335 7.774 52.968", "Si 9.478 3.329 52.967", "Ge 3.955 7.750 53.009", "Ge 7.099 3.305 53.009", "Si 6.283 1.069 52.968", "Si 3.140 5.515 52.968", "Br 3.560 1.014 28.184"]}, "notes_on_the_results": {"warnings": ["At the interface r²SCAN puts Br 0.32 eV lower in place of Ge, so the main values aren't those of its lowest site.", "Inside Si, r²SCAN puts Br 0.27 eV lower in place of Si, so the main value from there isn't counted from its lowest site.", "Inside Si₀.₇₅Ge₀.₂₅, r²SCAN puts Br 0.27 eV lower in place of Ge, so the main value from there isn't counted from its lowest site."]}, "run_times": ["r²SCAN relaxation in our DFT code, 52 runs (224 to 225 atoms): 134 to 701 s each on 16 vCPUs (AMD EPYC, Intel Xeon).", "search of the dopant's sites with the learned potential PET-MAD (224 atoms): 940 s on 16 vCPUs (Intel Xeon).", "r²SCAN single point in our DFT code, 21 runs (2 to 225 atoms): 4 to 421 s each on 16 vCPUs (AMD EPYC, Intel Xeon).", "r²SCAN relaxation in our DFT code, 16 runs (224 to 449 atoms): 118 to 2,774 s each on 32 vCPUs (AMD EPYC).", "run in our DFT code that needed a larger machine, 7 runs (224 to 225 atoms): 241 to 563 s each on 16 vCPUs (AMD EPYC).", "r²SCAN single point in our DFT code, 20 runs (224 to 449 atoms): 203 to 694 s each on 32 vCPUs (AMD EPYC).", "r²SCAN single point in our DFT code, 6 runs (224 atoms): 522 to 1,279 s each on 60 vCPUs (AMD EPYC, Intel Xeon).", "HSE06 single point in our DFT code, 12 runs (224 to 225 atoms): 102 to 375 s each on 32 vCPUs (AMD EPYC).", "HSE06 single point in our DFT code, 2 runs (2 to 8 atoms): 7 to 12 s each on 16 vCPUs (AMD EPYC).", "r²SCAN band edges of a bulk crystal in our DFT code, 4 runs (2 to 8 atoms): 4 to 16 s each on 16 vCPUs (AMD EPYC).", "HSE06 single point in our DFT code (224 atoms): 514 s on 60 vCPUs (Intel Xeon).", "HSE06 band edges of a bulk crystal in our DFT code, 2 runs (2 to 8 atoms): 6 to 18 s each on 16 vCPUs (AMD EPYC)."]}